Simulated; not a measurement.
{"formula": "LaIr2SnP", "space_group": "P4/nmm", "property": "Bader charges", "method": {"name": "r²SCAN, with Bader's analysis of the density", "program": "our DFT code", "known_error": "In our tests on over 100 crystals, our DFT code's and VASP's mean charges of an element differed by 0.01 e in the median, and by about 0.3 e at most, in perchlorates, where our DFT code's match a calculation with all the electrons."}, "notes": ["Sites are numbered by element in the order of the structure's list, and are given only where an element's atoms differ by 0.05 e or more.", "A Bader charge is not an oxidation state: in a salt it's usually smaller, and in an alloy it also counts how the atoms share the space.", "Our own script averages the atoms' charges, and gives any maximum of the density on a bond between two like atoms of a non-metal or metalloid to those atoms.", "Electrons between the atoms, as in an electride, count as an atom's unless the density has a maximum there.", "The values leave out spin–orbit coupling."], "structure": {"origin_choice": 2, "cell": {"a": 4.403, "c": 10.144}, "sites": [["La", "2c", 0.25, 0.25, 0.275], ["Ir", "2a", 0.75, 0.25, 0], ["Ir", "2c", 0.25, 0.25, 0.593], ["Sn", "2c", 0.25, 0.25, 0.8584], ["P", "2b", 0.75, 0.25, 0.5]], "relaxed_in": "r²SCAN", "starting_structure": "a calculated one from the Open Quantum Materials Database"}, "values": {"mean_charges_e": {"La": 1.64, "Ir": -0.91, "Sn": 0.44, "P": -0.28}, "charges_of_unlike_sites_e": {"Ir1": -1.0, "Ir2": -0.81}, "mean_basin_volumes_Å3": {"La": 20.7, "Ir": 21.8, "Sn": 18.8, "P": 15.1}}, "ground_state": {"method": "r²SCAN", "program": "our DFT code", "energy_above_hull_meV_per_atom": 8, "magnetic_order": "none"}, "run_times": {"this_property": ["Our DFT code, r²SCAN single point with Bader charges (10 atoms, 432 k-points): 29 s on 4 vCPUs (AMD EPYC)."]}}